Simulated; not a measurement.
{"formula": "MnS2", "space_group": "Pa-3", "property": "the elastic constants, and the bulk, shear and Young's moduli", "method": {"name": "small strains, starting from the crystal as relaxed in LDA", "program": "our DFT code", "run_in": "LDA", "as_run": ["Our DFT code strained the relaxed crystal, in LDA."], "in_general": "The cell is strained slightly along each independent direction, its atoms are relaxed, and the elastic constants are read from the stresses, in the ground state's own method and magnetic order. The moduli are Hill's means for a dense polycrystal at 0 K. They say how a perfect crystal gives at first, and nothing of when it yields or breaks. Our DFT code, VASP or ABINIT gives the forces and stresses, and our own scripts fit the constants to them. Outside our DFT code they also relax the atoms, and they correct VASP's stress for its cutoff.", "caveats": ["The ground state's runs didn't search the filling of the open d or f shell, so a state of lower energy, perhaps with a gap, may have been missed."]}, "notes": ["Our DFT code strained the relaxed crystal, in LDA."], "structure": {"cell": {"a": 5.392}, "sites": [["Mn", "4a", 0, 0, 0], ["S", "8c", 0.3793, 0.3793, 0.3793]], "relaxed_in": "LDA", "starting_structure": "a measured one from the Crystallography Open Database"}, "values": {"bulk_modulus_in_GPa": 176, "shear_modulus_in_GPa": 108, "Young's_modulus_in_GPa": 268}, "notes_on_the_results": {"notes": ["Elastic constants in GPa (atoms relaxed under strains of about 2%): C₁₁ = 403, C₁₂ = 62.9, C₄₄ = 78.4.", "A polycrystal, by Hill's mean: bulk modulus 176 GPa, shear modulus 108 GPa, Young's modulus 268 GPa, Poisson's ratio 0.25."]}, "run_times": {"this_calculation": ["Our DFT code, LDA relaxation in a fixed cell for the elastic constants, 3 runs (12 atoms, 13×13×13 k-mesh, spin-polarised): from 20 s (1 step) to 10 min (4 steps) on 16 vCPUs, summing to 14 min."]}}